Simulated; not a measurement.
{"formula": "MgCdSi2P4", "space_group": "I-4", "property": "pair of antisites", "of": {"defect": "Cd and Mg on each other's sites", "charge": 0}, "method": {"name": "r²SCAN supercell, relaxed in a fixed cell", "program": "dft", "known_error": "It wasn't checked against measurement; in our tests larger cells changed it by up to 0.52 eV, and may change it by more where the two atoms aren't neighbours or leave their sites."}, "notes": ["Two nearby atoms of unlike elements, from among Cd, Mg and Si, were exchanged in a supercell of 64 atoms that repeats every 11.4 Å, and all atoms were relaxed in the fixed cell.", "Only the neutral defect was calculated, though in a crystal with a gap a charged one may cost less.", "An element's sites are numbered in the order in which the structure lists them.", "The remaining notes are on the crystal's structure and ground state.", "The gap in r²SCAN is typically 20 to 30% too narrow, by our tests."], "values": {"energy_to_exchange_two_nearby_atoms_eV": 0.03}, "structure": {"cell": {"a": 5.702, "c": 10.355}, "sites": [["Mg", "2a", 0, 0, 0], ["Cd", "2c", 0, 0.5, 0.25], ["Si", "2b", 0, 0, 0.5], ["Si", "2d", 0, 0.5, 0.75], ["P", "8g", 0.2056, 0.253, 0.6231]], "relaxed_in": "r²SCAN", "starting_structure": "a calculated one from the Open Quantum Materials Database"}, "ground_state": {"method": "r²SCAN", "program": "dft", "energy_above_hull_meV_per_atom": 0, "magnetic_order": "none"}, "notes_on_the_results": {"notes": ["The cheapest pair is Cd–Mg (3.85 Å), whose exchange takes 0.03 eV.", "The mean distance to the atoms that were nearest to each site goes from 2.57 to 2.54 Å with Mg on Cd's site (4 P) and from 2.54 to 2.57 Å with Cd on Mg's site (4 P).", "The crystal's gap in r²SCAN is 1.72 eV, and the swap leaves no level deep in it, and no free electrons or holes.", "A learned potential (PET-OMat) gave DFT its first guess, and found no other low minimum by pushing the atoms around this pair, leaving aside any in which it goes back. Further pairs were relaxed only with that potential, which puts Mg–Si1 (4.03 Å), Cd–Si2 (4.03 Å), Mg–Si2 (3.85 Å) and Cd–Si1 (3.85 Å) higher, though it can misrank them."]}, "run_times": {"this_property": ["The learned potential PET-OMat, relaxations of a supercell with an antisite pair (64 atoms, 5 defect positions): 30 s on 16 vCPUs (AMD EPYC).", "r²SCAN relaxation in a fixed cell, 2 runs (64 atoms, 9 k-points, 4 steps): 27 s each on 16 vCPUs (AMD EPYC).", "r²SCAN single point, 3 runs (64 atoms): from 28 s (16 k-points) to 36 s (9 k-points, spin-polarised) on 16 vCPUs (AMD EPYC), summing to 99 s.", "r²SCAN single point, 2 runs (8 atoms): 6 s (128 k-points) and 6 s (72 k-points) on 4 vCPUs (AMD EPYC).", "Together these used 50 vCPU-minutes.", "Its runs, timed or not, include those on the perfect crystal."]}}